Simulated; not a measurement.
{"formula": "MgPtIn4", "space_group": "I4/mcm", "property": "orbital make-up of the electronic states", "method": {"name": "r²SCAN, with Löwdin's projections of the states", "program": "our DFT code", "known_error": "In our tests on 61 crystals, our DFT code and VASP agreed within 0.05 eV on a centre and 1 point on a share nine times in ten, but another choice of orbitals often changes a share by 10 to 60% of itself, and typically moves a centre by 0.1 eV, or by 0.3 for an early metal's d and 0.7 for a metal's p."}, "notes": ["Our DFT code projects the states on free atoms' orbitals, made orthogonal by Löwdin's method, and our own script averages over energy, so counts and shares are approximate.", "A shell's centre is the mean energy of the middle 80% of its filled states, over all its element's atoms, and its marks are the means around their 10% and 90% points. Its count includes its share of the bonds, so a formally empty shell has one too.", "Energies are from the Fermi level, and states are counted down to −12 eV, or −17 for In 5s and In 5p. A shell may have gaps between its marks, so its centre is a mean and needn't be a level. Weight in a distant band can pull a mark far out, and the centre too.", "Densities of states are of both spins, and are converged to about 5%, except beside narrow peaks and in dips. Those at the Fermi level are averaged over about 0.1 eV, so beside a steep edge they take in its tail.", "The rest of the states lies in shells that aren't named, such as most elements' outer s, or in no orbital, as between the atoms. Most metals' empty p shells aren't projected on, so their neighbours' counts and shares take in part of that weight.", "These states are calculated without spin–orbit coupling, which would split In 5p and Pt 5d."], "caution": "The crystal's structure or ground state is in some doubt; see the notes after the results.", "values": {"filled_shells": {"Pt 5d": {"electrons_per_atom": 9.1, "centre_eV": -3.68, "lower_mark_eV": -4.9, "upper_mark_eV": -2.1}, "In 5s": {"electrons_per_atom": 1.2, "centre_eV": -5.35, "lower_mark_eV": -8.8, "upper_mark_eV": -1.2}, "In 5p": {"electrons_per_atom": 2.1, "centre_eV": -3.37, "lower_mark_eV": -7.6, "upper_mark_eV": -0.5}}, "states_at_the_fermi_level_per_eV_per_atom": 0.39, "mean_states_per_eV_per_atom_in_ranges_from_the_fermi_level": {"−1.5 to 0 eV": 0.39, "−0.3 to 0 eV": 0.37, "0 to 0.3 eV": 0.41, "0 to 1.5 eV": 0.25}, "shares_at_the_fermi_level_percent": {"In 5p": 63, "In 5s": 17, "Pt 5d": 8, "the rest": 12}, "states_at_the_fermi_level_per_eV_per_atom_of_its_element": {"Pt 5d": 0.17, "In 5s": 0.1, "In 5p": 0.36}}, "structure": {"cell": {"a": 6.956, "c": 10.961}, "sites": [["Mg", "4c", 0, 0, 0], ["Pt", "4a", 0, 0, 0.25], ["In", "16l", 0.154, 0.654, 0.1403]], "relaxed_in": "r²SCAN", "starting_structure": "a calculated one from the Alexandria database"}, "ground_state": {"method": "r²SCAN", "program": "our DFT code", "energy_above_hull_meV_per_atom": 8, "magnetic_order": "none"}, "notes_on_the_results": {"notes": ["Within 1.5 eV of the Fermi level the density of states, per eV and atom and averaged over about 0.1 eV, is highest (0.48) at −0.75 eV. Within 1.5 eV of the Fermi level it is lowest (0.12) at +0.70 eV.", "The remaining notes are on the crystal's structure and ground state.", "Learned potentials relaxed some other structures of this formula and put them higher, and DFT didn't calculate them, so one may still be lower."]}, "run_times": {"this_property": ["Our DFT code, r²SCAN single point with density of states (12 atoms, 7×7×7 k-mesh, 12×12×12 k-mesh for the density of states): 28 s on 16 vCPUs (Intel Xeon)."]}}